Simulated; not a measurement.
{"formula": "K2U2ZrS6", "space_group": "C2/m", "property": "magnetic ground state among collinear orders", "method": {"name": "r²SCAN+rVV10", "program": "dft", "known_error": "On compounds of Ce, Yb and the actinides in our tests, it told rightly whether a magnet has a net moment or is an antiferromagnet in 29 of 41, and gave moments to 30 of 43 that have no magnetic order. Its competing phases and elements may have used any of our builds. Put on one zero, their energies agreed within 0.13 meV per atom in nine of ten, but about one magnetic run in fifty ended in another state."}, "notes": ["The moments are spins alone, and a site's is that within a sphere whose radius is about 0.4 of its atom's shortest bond.", "The values with spin–orbit coupling rest on a further run, with no atom moved and the spins started along c. All the others leave it out. A small change in an actinide's spin doesn't show that the coupling matters little.", "The polarisation is averaged over about 0.1 eV.", "A partly filled 5f shell has several states in r²SCAN, and a calculation can end in one that is up to 0.1 eV per atom above the lowest, with another gap and another ranking of the magnetic orders.", "The moments on uranium are the spins alone, without the orbital moment, which opposes the spin and is usually as large or larger. The real moments on uranium, and their order, may be quite different, or they may vanish.", "r²SCAN+rVV10 can give a metal moments that are too large, or that the real one lacks, and can choose the wrong order."], "caution": "Some of these results are doubtful; see the notes after them.", "structure": {"cell": {"a": 6.875, "b": 11.767, "c": 7.775, "beta": 107.18}, "sites": [["K", "4g", 0, 0.1696, 0], ["U", "4h", 0, 0.3343, 0.5], ["Zr", "2c", 0, 0, 0.5], ["S", "4i", 0.2448, 0, 0.2993], ["S", "8j", 0.2256, 0.1583, 0.7006]], "relaxed_in": "r²SCAN+rVV10", "starting_structure": "a calculated one from the Alexandria database"}, "values": {"magnetic_order": "ferromagnetic", "kind_of_order_is_decided_in_this_method": false, "net_moment_μB_per_formula_unit": 6.0, "magnetisation_T": 0.23, "site_moments_μB": {"U": 2.38, "Zr": 0.25}, "spin_polarisation_at_fermi_level_percent": 100, "whole_band_gap_of_the_insulating_spin_eV": 2.78, "with_spin_orbit": {"sizes_of_spin_moments_μB": {"U": 2.23, "Zr": 0.27}, "net_spin_moment_μB_per_formula_unit": 5.77}, "without_it_on_the_same_k_points": {"sizes_of_spin_moments_μB": {"U": 2.38, "Zr": 0.25}, "net_spin_moment_μB_per_formula_unit": 6.0}, "list_of_orders_from_another_structure_or_filling": [{"order": "spins opposed in none of the U–U pairs at 3.90 Å, half at 3.98 Å and half at 7.75 Å", "energy_meV_per_magnetic_atom": -14.4}, {"order": "parallel spins", "energy_meV_per_magnetic_atom": 0}, {"order": "spins opposed in none of the U–U pairs at 3.90 Å, none at 3.98 Å and all at 7.75 Å", "energy_meV_per_magnetic_atom": 0.1}, {"order": "spins opposed in all of the U–U pairs at 3.90 Å, half at 3.98 Å and half at 7.75 Å", "energy_meV_per_magnetic_atom": 5.3}]}, "ground_state": {"method": "r²SCAN+rVV10", "program": "dft", "energy_above_hull_meV_per_atom": 31}, "notes_on_the_results": {"notes": ["By their coarse meshes of k-points, the list's energies can be several meV off.", "The runs in the list of orders had another structure, spin state or filling of the orbitals than the ground state, so their energies don't measure the coupling of its spins.", "The magnetic order is undecided, since an order that lay near or below parallel spins in rougher runs has no final run on this structure. The values are for the lowest that has one.", "This is the lowest state found from 11 collinear starts. The list's distances and energies, per U, are from rougher runs with fewer k-points, on the structure to which parallel spins first relaxed. With the two compared states relaxed and with the full k-points, the best other state lies 22 meV per U higher. The list leaves out further states, from +7.2 up.", "Parallel spins gain 37 meV per U by a distortion that changes the crystal's symmetry, to which an opposed order led. Much of that gain may come from another filling of the f orbitals, and not from the atoms' moves.", "Another order, which lay 0.1 meV per U above parallel spins in the rougher runs, has no final run on this state's structure. So their lead may be smaller.", "It is a half-metal, with its gap in the minority spin. r²SCAN puts the filled 5f levels of uranium too high and the empty ones too low, which can close a gap, and then makes its magnetic order and spin polarisation unreliable.", "The ground state's bands, in r²SCAN+rVV10, touch or overlap only slightly, and that functional can close a real gap."]}}